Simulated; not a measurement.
{"formula": "CsLiBi2Se4", "space_group": "Cmcm", "property": "Bader charges", "method": {"name": "r²SCAN+rVV10, with Bader's analysis of the density", "program": "our DFT code", "known_error": "In our tests on over 100 crystals, our DFT code's and VASP's mean charges of an element differed by 0.01 e in the median, and by about 0.3 e at most, in perchlorates, where our DFT code's match a calculation with all the electrons."}, "notes": ["Sites are numbered by element in the order of the structure's list, and are given only where an element's atoms differ by 0.05 e or more.", "A Bader charge is not an oxidation state: in a salt it's usually smaller, and in an alloy it also counts how the atoms share the space.", "Our own script averages the atoms' charges, and gives any maximum of the density on a bond between two like atoms of a non-metal or metalloid to those atoms.", "The values leave out spin–orbit coupling.", "The remaining notes are on the crystal's structure and ground state.", "The ground state's two gaps alone don't show whether spin–orbit coupling has inverted the bands.", "Without spin–orbit coupling, the gap in r²SCAN+rVV10 of a compound of Pb, Bi or Po can be far wider than the real one, as it is in PbTe and Bi₂Te₃.", "With spin–orbit coupling a gap in r²SCAN+rVV10 is usually too narrow, unless the bands are inverted, so it needn't be nearer the real one than the gap without."], "structure": {"cell": {"a": 4.267, "b": 14.63, "c": 14.972}, "sites": [["Cs", "4c", 0, 0.1061, 0.25], ["Li", "4c", 0, 0.8332, 0.25], ["Bi", "8f", 0, 0.3661, 0.0612], ["Se", "4a", 0, 0, 0], ["Se", "4c", 0, 0.4179, 0.25], ["Se", "8f", 0, 0.2602, 0.6063]], "relaxed_in": "r²SCAN+rVV10", "starting_structure": "a calculated one from the Alexandria database"}, "values": {"mean_charges_e": {"Cs": 0.78, "Li": 0.87, "Bi": 1.18, "Se": -1.0}, "charges_of_unlike_sites_e": {"Se1": -0.94, "Se2": -1.17, "Se3": -0.95}, "mean_basin_volumes_Å3": {"Cs": 36.2, "Li": 3.6, "Bi": 24.5, "Se": 36.2}}, "ground_state": {"method": "r²SCAN+rVV10", "program": "our DFT code", "energy_above_hull_meV_per_atom": 21, "magnetic_order": "none"}, "run_times": {"this_property": ["Our DFT code, r²SCAN+rVV10 single point with Bader charges (16 atoms, 80 k-points): 48 s on 4 vCPUs (Intel Xeon)."]}}